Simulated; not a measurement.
{"formula": "V2Ni3Pd4", "space_group": "C2/m", "property": "relaxed structure and formation energy", "method": {"name": "r²SCAN", "program": "dft", "known_error": "On magnetic metals in our tests, it missed measured formation enthalpies by 0.08 eV per atom and volumes by 2% on average. Its competing phases and elements may have used any of our builds. Put on one zero, their energies agreed within 0.13 meV per atom in nine of ten, but about one magnetic run in fifty ended in another state."}, "notes": ["A learned potential took the relaxation's first steps, and DFT finished it. No distortion of lower symmetry was looked for, except any that an order of spins or orbitals brings, so the crystal may be unstable against one.", "The hull is built from a list of measured and predicted phases of these elements, in the same method. Most of those were relaxed by a learned potential and then loosely by DFT, which in a few left the potential's cell as it was.", "In our tests the cohesive energies of 22 transition metals missed by 0.4 eV per atom on average, and a compound carries its elements' errors in proportion.", "The states at the Fermi level are averaged over about 0.1 eV.", "A label such as Ni1 counts that element's sites, in the structure's order.", "The formation energy is relative to bcc V, ferromagnetic fcc Ni and fcc Pd (ferromagnetic in r²SCAN, unlike the real metal; the moments lower that metal by about 10 meV per Pd atom).", "Our list of phases has no other structure of this formula, so none was compared."], "caution": "Some of these results are doubtful; see the notes after them.", "structure": {"cell": {"a": 8.4, "b": 3.726, "c": 7.858, "beta": 108.24}, "sites": [["V", "4i", 0.326, 0, 0.7646], ["Ni", "2a", 0, 0, 0], ["Ni", "4i", 0.3292, 0, 0.4477], ["Pd", "4i", 0.0087, 0, 0.3347], ["Pd", "4i", 0.3351, 0, 0.1109]], "relaxed_in": "r²SCAN", "before_relaxation": {"source": "a calculated one from the Alexandria database", "space_group": "C2/m", "cell": {"a": 8.486, "b": 3.755, "c": 7.935, "beta": 108.3}, "sites": [["V", "4i", 0.3267, 0, 0.7652], ["Ni", "2a", 0, 0, 0], ["Ni", "4i", 0.3283, 0, 0.4463], ["Pd", "4i", 0.0086, 0, 0.3343], ["Pd", "4i", 0.3352, 0, 0.1108]]}}, "values": {"formation_energy_eV_per_atom": -0.164, "energy_above_hull_meV_per_atom": 72, "cohesive_energy_eV_per_atom": 4.58, "band_gap_eV": 0.0, "states_at_fermi_level_per_eV_per_atom": 0.84, "unenhanced_sommerfeld_coefficient_mJ_per_K2_per_mol_of_atoms": 1.97, "density_g_per_cm3": 10.0, "volume_Å3_per_atom": 12.98, "magnetic_order": "antiferromagnetic", "kind_of_order_is_decided_in_this_method": true, "net_moment_μB_per_formula_unit": 0.0, "dimensions_of_bonding": 3, "is_polar": false, "nearest_neighbours_Å": {"V–Ni": 2.5, "Ni–Pd": 2.56}, "neighbours": {"V": "5 Ni (1 at 2.50, 2 at 2.57 and 2 at 2.71 Å) and 7 Pd at 2.59 to 2.70 Å [cuboctahedron]", "Ni1": "8 Pd (2 at 2.61, 4 at 2.63 and 2 at 2.67 Å) and 4 V at 2.71 Å [cuboctahedron]", "Ni2": "3 V (1 at 2.50 and 2 at 2.57 Å), 6 Pd at 2.56 to 2.71 Å and 3 Ni (2 at 2.57 and 1 at 2.73 Å) [cuboctahedron]", "Pd1": "6 Ni (1 at 2.56, 3 at 2.61 and 2 at 2.71 Å), 3 V (2 at 2.59 and 1 at 2.67 Å) and 3 Pd (1 at 2.65 and 2 at 2.66 Å) [cuboctahedron]", "Pd2": "4 Ni (2 at 2.63, 1 at 2.66 and 1 at 2.67 Å), 4 Pd (2 at 2.64 and 2 at 2.66 Å) and 4 V (2 at 2.66 and 2 at 2.70 Å) [cuboctahedron]"}, "shortest_distances_of_other_pairs_Å": {"V–V": 3.73}, "lowest_mixture_of_other_formulas": [{"formula": "VNi3", "space_group": "I4/mmm", "share_of_atoms": 0.444, "formation_energy_eV_per_atom": -0.223, "structure_is_from": "the Materials Project"}, {"formula": "VPd5", "space_group": "Cmmm", "share_of_atoms": 0.333, "formation_energy_eV_per_atom": -0.224, "structure_is_from": "Alexandria"}, {"formula": "VPd3", "space_group": "I4/mmm", "share_of_atoms": 0.222, "formation_energy_eV_per_atom": -0.278, "structure_is_from": "the Materials Project"}], "energy_above_that_mixture_meV_per_atom": 72}, "notes_on_the_results": {"notes": ["Only some starts reach its moments, and DFT often gives such a metal moments that the real one lacks, so this one's may not be real."]}, "run_times": {"relaxation_and_ground_state": ["The learned potential PET-OMat, first guess at the structure, which DFT may not use (9 atoms): 8 s on 4 vCPUs (AMD EPYC).", "r²SCAN single point, 3 runs (9 atoms): from 19 s (384 k-points, light settings) to 26 s (72 k-points, spin-polarised) on 4 vCPUs (AMD EPYC), summing to 66 s.", "r²SCAN single point, 25 runs: from 12 s (9 atoms, 384 k-points, spin-polarised, light settings) to 71 s (18 atoms, 400 k-points, spin-polarised) on 16 vCPUs (AMD EPYC), summing to 11 min.", "r²SCAN relaxation, 5 runs (spin-polarised): from 26 s (9 atoms, 320 k-points, 5 steps) to 54 s (18 atoms, 168 k-points, 5 steps) on 16 vCPUs (AMD EPYC), summing to 2.8 min.", "r²SCAN single point with band energies, 2 runs (18 atoms, 400 k-points, bands at 242 k-points, spin-polarised): 1.8 to 2.0 min each on 16 vCPUs (AMD EPYC).", "Together these used 4.9 vCPU-hours."]}}